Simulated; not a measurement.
{"formula": "MnTi3Se6", "space_group": "R-3", "property": "magnetic moments under pressure", "method": {"name": "r²SCAN, from cells of slightly less and more volume with the shape and atoms relaxed, at 0 K", "program": "dft", "known_error": "In our tests of r²SCAN on three strongly magnetic metals, the net moment's fall with pressure was within 12% of the measured one in two of them, but three times too small in YFe₂, and in 29 crystals whose d ln m/d ln V was 1 or more, another meta-GGA found no magnetic order in half, and typically differed by a factor of two in the rest."}, "notes": ["The remaining notes are on the crystal's structure and ground state.", "Without a U, r²SCAN can turn an insulating sulfide or selenide with moments into a metal, as r²SCAN did GaV₄S₈ in our tests, though most such metals had no gap in HSE06 either.", "r²SCAN can give a metal moments that are too large, or that the real one lacks, and can choose the wrong order."], "values": {"log_moment_slope_with_log_volume": 1.01, "hydrostatic_bulk_modulus_GPa": 49.3}, "structure": {"cell": {"a": 6.254, "c": 18.717}, "sites": [["Mn", "3a", 0, 0, 0], ["Ti", "3b", 0, 0, 0.5], ["Ti", "6c", 0, 0, 0.1673], ["Se", "18f", -0.0009, 0.3357, 0.9148]], "relaxed_in": "r²SCAN", "starting_structure": "a calculated one from the Alexandria database"}, "ground_state": {"method": "r²SCAN", "program": "dft", "energy_above_hull_meV_per_atom": 1, "magnetic_order": "ferrimagnetic"}, "notes_on_the_results": {"notes": ["With 2% less and more volume (steps of 0.02 in ln V), and the shape and atoms relaxed, in the same magnetic order, the pressure changes by +1.03 and −0.94 GPa, which is a bulk modulus of 49.3 GPa. Each 1% of volume changes a by 0.25% and c by 0.50%.", "The integral of the spin density's size, which is 0.65 μB per atom, changes by −2.13% when squeezed and by +1.90% when stretched, so d ln m/d ln V is 1.01. The net moment changes by +0.019 and −0.012 μB per formula unit."]}, "run_times": {"this_property": ["r²SCAN relaxation in a fixed cell, 5 runs (10 atoms, 448 k-points, spin-polarised): from 22 s (1 step) to 33 s (4 steps) on 16 vCPUs (AMD EPYC), summing to 2.3 min."]}}